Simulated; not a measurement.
{"subject": "Diffusion of one Si adatom on bare TiN(111), ending in Ti", "series": ["Adatoms on bare TiN(111), ending in Ti, in which the adatom changes", "Si adatoms on bare faces of compounds and semiconductors, in which the substrate changes"], "substrate": "The cell has Ti₄₈N₃₆O₁₂ and one adatom, in 10.35 × 10.35 Å at 120°, and is 23.7 Å high. The slab was cut from the bulk crystal, with 7 atomic layers, of which 4 are Ti. The lowest 3 are held at the bulk's places. A held layer of O covers its back. Its lattice constants are r²SCAN+rVV10's. This slab's lowest state is magnetic in r²SCAN+rVV10, and more weakly so in RPBE, which wasn't checked against a measurement. In rev-vdW-DF2 the slab's moments of over 0.3 μB are all parallel. The clean slab was relaxed in each semilocal method, also from one random shake, which found nothing lower by over 0.02 eV.", "method": {"rev-vdW-DF2": "Plane-wave PAW in the DFT code, with a cutoff of 510 eV (the middle of a smooth one), 3 × 3 k-points centred on Γ, Gaussian smearing of 0.15 eV extrapolated to zero, and a dipole correction. Spin is collinear, with a free moment. Each site and saddle is converged to 0.03 eV/Å on DFT's own forces, and each saddle's DFT curvature along its path is negative or nearly zero, unless a doubt says otherwise. Forces had an SCF tolerance of 1e-6 eV an atom, which is looser than the default. Each energy had the default, and the program's search for lower electronic states. In a magnetic slab that search keeps the order of the slab's moments.", "r²SCAN+rVV10": "Converged in the same way in the same cell, with a cutoff of 570 eV. Its points began at rev-vdW-DF2's, and it had no search of its own for other sites or paths.", "RPBE": "Converged in the same way in the same cell, with a cutoff of 510 eV. Its points began at rev-vdW-DF2's, and it had no search of its own for other sites or paths.", "search": "The learned potential PET-MAD-S v1.6.0, corrected to this case's 18 rev-vdW-DF2 points, proposed the structures. From 6 unlike places it found 2 sites and traced 2 paths between sites. Exchange with the surface's atoms isn't covered. Every energy here is DFT's, but which sites a saddle joins, and the stability of each point in other directions, rest on that corrected potential.", "left_out": "The energies have no zero-point or thermal part, and no spin–orbit coupling. The cell is neutral, and the surface has no defects but those named."}, "known_errors": ["Against 87 measured barriers on flat faces, mostly of metals, r²SCAN+rVV10's median error is 26% (0.08 eV), more often too high than too low, which misses our mark of 20%. Between cases that share an adatom or a substrate and differ by over 0.1 eV, it has the right order in 169 of 186 pairs, with a mean error of 47% of the mean difference. The measurements have errors too, and those of different laboratories sometimes differ severalfold. Only 9 of them aren't on metals (Ge(001), Si(001), TiO2(110), graphene), and there the median error is 31% (0.09 eV), or 26% in PBEsol.", "Against 26 measured adsorption energies of metal atoms, nearly all on metals, r²SCAN+rVV10's median error is 26% (0.53 eV; always guessing the measured median gives 15%), and it binds too strongly in 21. That misses our mark of 10%.", "A harder search from other starts, begun on another potential, was made for 19 random cases of this sort (4 slower ones, on the less symmetric faces above all, had not ended, and may do worse). It changed 1 of 18 barriers by over 0.03 eV (+0.12 eV), and 3 more had a value in only one of the searches. Rearranged structures are only met by chance, and it met one over 0.1 eV below the usual search's lowest in 4 of those cases. In one its lowest site was 0.1 eV (3%) lower.", "Thicker or wider slabs of this sort weren't tried with an adatom."], "meanings": "An adsorption energy is from the clean slab and the free atom, and is negative where the atom binds. A barrier for hopping is the highest saddle on the lowest route that was found from the adatom's lowest site to a copy of it, less that site's energy. A structure counts as rearranged, and not as a site, if an atom of the slab has left its place, or if the adatom lies over 2 Å below where it would touch the slab from above (by covalent radii).", "doubts": ["Some of these results are doubtful; see the notes after them."], "energies_eV": {"barrier for hopping, in the easiest direction": {"rev-vdW-DF2": 0.278, "r²SCAN+rVV10": 0.248, "RPBE": 0.254}, "adsorption energy": {"rev-vdW-DF2": -5.212, "r²SCAN+rVV10": -5.315, "RPBE": -4.743}}, "agreement_between_methods": ["The barrier for hopping spans 0.030 eV among these 3 methods, or 12% of their mean size.", "The adsorption energy spans 0.572 eV among these 3 methods, or 11% of their mean size.", "They agree on the sign of each energy that more than one of them gives."], "rates_per_second": {"about": "At 25, 100, 250 and 400 °C, for crossing one copy of that saddle from the site that its barrier counts from, by transition-state theory with no tunnelling or recrossing. Every method takes rev-vdW-DF2's prefactors, which treat the adatom alone, on a held slab, as a quantum harmonic oscillator. The prefactors haven't been checked against measurements, and an error of 0.1 eV in a barrier changes a rate 49-fold at 25 °C and 5.6-fold at 400 °C.", "hopping, in the easiest direction": {"prefactor": "4.4e12, 4.4e12, 4.3e12, 4.3e12 (from vibrations of 5.2, 5.2 and 8.8 THz at the site, and 6.3 and 8.7 THz across the saddle)", "rev-vdW-DF2": "8.8e7, 7.7e8, 9.1e9, 3.6e10", "r²SCAN+rVV10": "2.8e8, 1.9e9, 1.8e10, 6.0e10", "RPBE": "2.2e8, 1.6e9, 1.5e10, 5.4e10", "fastest_over_slowest": "3.2, 2.5, 1.9, 1.7"}}, "routes_in_rev-vdW-DF2": {"barrier for hopping, in the easiest direction": "Routes of this height span the whole plane. On the corrected potential one of them has 2 moves, of 1.7 and 1.7 Å, and advances by (0.0, 3.0) Å."}, "sites_and_saddles_in_rev-vdW-DF2": {"lowest site": {"nearest_neighbours_A": "3 Ti at 2.52", "height_over_the_clean_slab's_outermost_atom_A": 1.87, "most_displaced_atom_of_the_slab": "Ti, by 0.03 Å", "adatom's_Bader_charge_e": -1.02, "adatom's_Hirshfeld_moment_muB_along_the_top_layer's": -0.01, "change_in_the_work_function_eV": 0.17, "atoms_around_the_adatom_A": "Si 0.00 0.00 0.00; Ti 0.85 -1.48 -1.85; Ti 0.85 1.48 -1.85; Ti -1.71 0.00 -1.85; N 1.72 0.00 -3.00; N -0.86 -1.49 -3.00; N -0.86 1.50 -3.00; Ti 3.42 0.00 -1.86; Ti -1.71 -2.96 -1.86; Ti -1.71 2.96 -1.86"}, "saddle of the hop": {"energy_over_the_lowest_site_eV": 0.278, "nearest_neighbours_A": "1 Ti at 2.45, 1 Ti at 2.46", "height_over_the_clean_slab's_outermost_atom_A": 1.9, "most_displaced_atom_of_the_slab": "Ti, by 0.10 Å", "adatom's_Bader_charge_e": -0.94, "adatom's_Hirshfeld_moment_muB_along_the_top_layer's": 0.01, "change_in_the_work_function_eV": 0.19, "adatom's_rough_share_of_the_motion_along_the_path": 0.97, "atoms_around_the_adatom_A": "Si 0.00 0.00 0.00; Ti 1.34 0.67 -1.94; Ti -1.26 -0.83 -1.94; Ti -1.21 2.08 -1.85; N -0.38 0.65 -3.09; Ti 1.32 -2.29 -1.85; N 2.20 -0.85 -3.01; N -0.38 -2.34 -3.00"}, "other site 1": {"energy_over_the_lowest_site_eV": 0.157, "nearest_neighbours_A": "3 Ti at 2.55", "height_over_the_clean_slab's_outermost_atom_A": 1.9, "most_displaced_atom_of_the_slab": "N, by 0.09 Å", "adatom's_Bader_charge_e": -0.96, "adatom's_Hirshfeld_moment_muB_along_the_top_layer's": -0.03, "change_in_the_work_function_eV": 0.19, "atoms_around_the_adatom_A": "Si 0.00 0.00 0.00; Ti -0.85 1.46 -1.91; Ti -0.84 -1.46 -1.91; Ti 1.69 0.00 -1.91; N 0.00 0.00 -3.10; Ti -3.43 0.00 -1.89; Ti 1.72 2.97 -1.89; Ti 1.72 -2.97 -1.89"}}, "clean_surface": {"work_function_eV": {"rev-vdW-DF2": 4.71, "r²SCAN+rVV10": 4.57, "RPBE": 4.34}, "top_layer's_d_band_centre_from_the_Fermi_level_eV": {"rev-vdW-DF2": {"Ti": 1.06}}, "largest_Hirshfeld_moment_of_an_atom_muB": {"rev-vdW-DF2": 0.62, "r²SCAN+rVV10": 0.79, "RPBE": 0.7}}, "free_atom": {"moment_muB": {"rev-vdW-DF2": 2.0, "r²SCAN+rVV10": 2.0, "RPBE": 2.0}}, "notes_on_the_results": {"doubts": ["For the lowest site and saddle of the hop, the program warned in rev-vdW-DF2 that it couldn't confirm the electronic state as the lowest.", "For the lowest site and other site 1, the program warned in r²SCAN+rVV10 that it couldn't confirm the electronic state as the lowest.", "For the lowest site, saddle of the hop and other site 1, the program warned in RPBE that it couldn't confirm the electronic state as the lowest."]}, "run_times": ["r²SCAN+rVV10 relaxation of a clean slab (96 atoms): 1,383 s on 16 vCPUs (AMD EPYC).", "rev-vdW-DF2 relaxation of a clean slab, 2 runs (96 atoms): 55 to 459 s each on 16 vCPUs (AMD EPYC).", "search for sites and paths on the learned potential PET-MAD-S v1.6.0 (97 atoms): 107 s on 8 vCPUs (AMD EPYC).", "rev-vdW-DF2 single points that steer the search in the DFT code, 3 runs (97 atoms): 120 to 288 s each on 16 vCPUs (AMD EPYC, Intel Xeon).", "search for sites and paths on the learned potential PET-MAD-S v1.6.0, corrected to the DFT points so far, 3 runs (97 atoms): 113 to 425 s each on 8 vCPUs (AMD EPYC).", "rev-vdW-DF2 points that settle a minimum, and its search for lower states, in the DFT code, 2 runs (97 atoms): 911 to 1,185 s each on 16 vCPUs (Intel Xeon).", "rev-vdW-DF2 points that settle a saddle, and its search for lower states, in the DFT code (97 atoms): 1,369 s on 16 vCPUs (Intel Xeon).", "rev-vdW-DF2 single point of a clean slab, with the search for lower states, in the DFT code (96 atoms): 538 s on 16 vCPUs (AMD EPYC).", "rev-vdW-DF2 states of a free atom in the DFT code (1 atoms): 146 s on 8 vCPUs (AMD EPYC).", "rev-vdW-DF2 single points for the adatom's vibrations in the DFT code, 2 runs (97 atoms): 502 to 880 s each on 16 vCPUs (Intel Xeon).", "r²SCAN+rVV10 single point of a clean slab, with the search for lower states, in the DFT code (96 atoms): 1,180 s on 16 vCPUs (AMD EPYC).", "r²SCAN+rVV10 states of a free atom in the DFT code (1 atoms): 167 s on 8 vCPUs (AMD EPYC).", "r²SCAN+rVV10 points that settle a minimum, and its search for lower states, in the DFT code, 2 runs (97 atoms): 2,460 to 3,074 s each on 32 vCPUs (AMD EPYC 9755).", "r²SCAN+rVV10 points that settle a saddle, and its search for lower states, in the DFT code (97 atoms): 2,172 s on 32 vCPUs (Intel Xeon).", "RPBE relaxation of a clean slab, 2 runs (96 atoms): 45 to 466 s each on 16 vCPUs (AMD EPYC).", "RPBE single point of a clean slab, with the search for lower states, in the DFT code (96 atoms): 516 s on 16 vCPUs (AMD EPYC).", "RPBE states of a free atom in the DFT code (1 atoms): 94 s on 8 vCPUs (AMD EPYC 9755).", "RPBE points that settle a minimum, and its search for lower states, in the DFT code, 2 runs (97 atoms): 855 to 1,239 s each on 16 vCPUs (AMD EPYC).", "RPBE points that settle a saddle, and its search for lower states, in the DFT code (97 atoms): 1,758 s on 16 vCPUs (Intel Xeon 6975P-C)."]}